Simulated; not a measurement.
{"material": "amorphous Si₀.₉Dy₀.₁O₁.₁₉N₀.₅₁ on 4H-SiC", "family": "amorphous insulators on GaN and silicon carbide", "design": {"channel": "4H-SiC", "host": "Si", "guest": "Dy", "share": 0.1, "nitrogen": 0.3}, "what": "one periodic stack of amorphous Si₀.₉Dy₀.₁O₁.₁₉N₀.₅₁ and 4H-SiC(0001), with two interfaces", "formula": "Dy4C120H24N24O56Si157", "method": "Quenched from the melt with the learned potential PET-MAD, and partly relaxed in r²SCAN (our DFT code) with the channel's inner planes held. The barriers use this stack's line-up, HSE06 edges for the channel, and dielectric-dependent PBE0 edges for the vibrating glass. The channel is two mirrored halves, whose backs are capped with hydrogen and face each other across a gap.", "check_against_measurements": {"summary": "Barriers for holes were compared with 18 photoemission values from three groups, mostly of simple oxides on GaN. A change of insulator within one group's values was 0.63 eV off, against 1.03 eV for predicting no change, but among the metal oxides alone it was hardly better than predicting no change. Barriers for electrons failed the same check (1.6 eV off, no better than no change), and oxynitrides, the interface's own dipole and the other properties are unchecked.", "properties": {"barrier for holes": {"bar": "missed, with an error in a change of 0.63 eV, where 0.5 was allowed and predicting no change gives 1.03", "least_change_taken_as_resolved": "0.65 eV"}}, "failed": {"barrier for electrons": "an error in a change of 1.63 eV, against a bar of 0.50 and 1.60 for predicting no change"}}, "known_limit": "Against 12 measured cases on GaN and SiC, ten of this method's conduction edges were within about 0.8 eV, as often high as low. MgO's was about 3 eV too low, and that of an oxide of Al and Ti 1.5 eV too high. So a change in the barrier for electrons between insulators was no better than predicting none. Where our DFT code holds a lanthanide's 4f shell in the core, it uses pslibrary's PAW files with an added f projector. That projector was set by agreement with VASP, so a repeat in VASP isn't wholly independent.", "caveats": ["The learned potential treated Dy as Y. DFT has Dy with its 4f shell in the core, so the edges leave out any 4f levels.", "By our own rule, a cell is partly crystallised if its cations' strongest Bragg peak is over half a perfect crystal's. Glassy ones have 0.15 to 0.4 of it, and some lie between.", "The hybrid's gaps of these glasses can miss those of real films by about 2 eV either way. Silica's is 9.9 eV against a measured 8.9 (Afanas'ev and Stesmans, 2000), and MgO's barriers on GaN are 2.3 eV for holes and 0.1 for electrons, against a measured 1.2 and 2.8 (Supardan and colleagues, 2019)."], "against_photoemission": "This very pair wasn't compared. In the check's SiO₂ on 4H-SiC, the insulator's conduction edge over the channel's valence edge is 0.13 eV above one group's measured value, and the barrier for holes is 0.88 eV above one group's measured value. Nitrogen moves the valence edge, and this design may miss by another amount.", "quench_ps": 13.8, "partly_crystallised": false, "strongest_bragg_peak_of_the_cations": 0.219, "barriers_ev": {"electrons": 1.727, "holes": 1.992}, "r2scan_gap_at_one_k_point_ev": 2.057, "largest_force_left_ev_angstrom": 0.09, "structure_from_learned_potential": {"lattice_angstrom": [[9.228, 5.328, 0.0], [-9.228, 5.328, 0.0], [0.0, 0.0, 46.053]], "sites_fractional": [["Si", 0.999, 0.5031, 0.5928], ["Si", 0.1666, 0.8358, 0.5952], ["Si", 0.0012, 0.0075, 0.5961], ["Si", 0.1704, 0.3405, 0.5944], ["Si", 0.3285, 0.669, 0.5966], ["Si", 0.3338, 0.1671, 0.5947], ["Si", 0.5017, 0.5013, 0.5956], ["Si", 0.663, 0.8369, 0.5966], ["Si", 0.5068, 0.0051, 0.5943], ["Si", 0.6678, 0.3348, 0.5919], ["Si", 0.834, 0.6665, 0.5947], ["Si", 0.838, 0.172, 0.5943], ["C", 0.1655, 0.6694, 0.5808], ["C", 0.3368, 0.0024, 0.5819], ["C", 0.1684, 0.1705, 0.5817], ["C", 0.3367, 0.5052, 0.5821], ["C", 0.4979, 0.8338, 0.582], ["C", 0.4991, 0.3343, 0.5812], ["C", 0.6674, 0.6711, 0.5832], ["C", 0.8319, 0.0011, 0.5821], ["C", 0.671, 0.1696, 0.5804], ["C", 0.8332, 0.5027, 0.5791], ["C", 0.9992, 0.8384, 0.5827], ["C", 0.0025, 0.3371, 0.5805], ["Si", 0.1667, 0.6672, 0.5402], ["Si", 0.334, 0.0002, 0.5405], ["Si", 0.1669, 0.1672, 0.5405], ["Si", 0.3339, 0.501, 0.5407], ["Si", 0.4993, 0.8329, 0.5407], ["Si", 0.4993, 0.3335, 0.5401], ["Si", 0.6667, 0.6677, 0.541], ["Si", 0.8327, 0.9996, 0.5407], ["Si", 0.6677, 0.1669, 0.5397], ["Si", 0.8336, 0.5008, 0.5392], ["Si", 0.9996, 0.8343, 0.5409], ["Si", 0.0003, 0.3339, 0.5399], ["C", 0.1667, 0.5, 0.5268], ["C", 0.3333, 0.8333, 0.5268], ["C", 0.1667, 1.0, 0.5268], ["C", 0.3333, 0.3333, 0.5268], ["C", 0.5, 0.6667, 0.5268], ["C", 0.5, 0.1667, 0.5268], ["C", 0.6667, 0.5, 0.5268], ["C", 0.8333, 0.8333, 0.5268], ["C", 0.6667, 1.0, 0.5268], ["C", 0.8333, 0.3333, 0.5268], ["C", 0.0, 0.6667, 0.5268], ["C", 0.0, 0.1667, 0.5268], ["Si", 0.1667, 0.5, 0.4857], ["Si", 0.3333, 0.8333, 0.4857], ["Si", 0.1667, 1.0, 0.4857], ["Si", 0.3333, 0.3333, 0.4857], ["Si", 0.5, 0.6667, 0.4857], ["Si", 0.5, 0.1667, 0.4857], ["Si", 0.6667, 0.5, 0.4857], ["Si", 0.8333, 0.8333, 0.4857], ["Si", 0.6667, 1.0, 0.4857], ["Si", 0.8333, 0.3333, 0.4857], ["Si", 0.0, 0.6667, 0.4857], ["Si", 0.0, 0.1667, 0.4857], ["C", 0.1667, 0.6667, 0.472], ["C", 0.3333, 0.0, 0.472], ["C", 0.1667, 0.1667, 0.472], ["C", 0.3333, 0.5, 0.472], ["C", 0.5, 0.8333, 0.472], ["C", 0.5, 0.3333, 0.472], ["C", 0.6667, 0.6667, 0.472], ["C", 0.8333, 0.0, 0.472], ["C", 0.6667, 0.1667, 0.472], ["C", 0.8333, 0.5, 0.472], ["C", 0.0, 0.8333, 0.472], ["C", 0.0, 0.3333, 0.472], ["Si", 0.1667, 0.6667, 0.431], ["Si", 0.3333, 0.0, 0.431], ["Si", 0.1667, 0.1667, 0.431], ["Si", 0.3333, 0.5, 0.431], ["Si", 0.5, 0.8333, 0.431], ["Si", 0.5, 0.3333, 0.431], ["Si", 0.6667, 0.6667, 0.431], ["Si", 0.8333, 0.0, 0.431], ["Si", 0.6667, 0.1667, 0.431], ["Si", 0.8333, 0.5, 0.431], ["Si", 0.0, 0.8333, 0.431], ["Si", 0.0, 0.3333, 0.431], ["C", 1.0, 0.5, 0.4175], ["C", 0.1667, 0.8333, 0.4175], ["C", 0.0, 0.0, 0.4175], ["C", 0.1667, 0.3333, 0.4175], ["C", 0.3333, 0.6667, 0.4175], ["C", 0.3333, 0.1667, 0.4175], ["C", 0.5, 0.5, 0.4175], ["C", 0.6667, 0.8333, 0.4175], ["C", 0.5, 1.0, 0.4175], ["C", 0.6667, 0.3333, 0.4175], ["C", 0.8333, 0.6667, 0.4175], ["C", 0.8333, 0.1667, 0.4175], ["Si", 1.0, 0.5, 0.3764], ["Si", 0.1667, 0.8333, 0.3764], ["Si", 0.0, 0.0, 0.3764], ["Si", 0.1667, 0.3333, 0.3764], ["Si", 0.3333, 0.6667, 0.3764], ["Si", 0.3333, 0.1667, 0.3764], ["Si", 0.5, 0.5, 0.3764], ["Si", 0.6667, 0.8333, 0.3764], ["Si", 0.5, 1.0, 0.3764], ["Si", 0.6667, 0.3333, 0.3764], ["Si", 0.8333, 0.6667, 0.3764], ["Si", 0.8333, 0.1667, 0.3764], ["C", 0.1667, 0.6667, 0.3627], ["C", 0.3333, 0.0, 0.3627], ["C", 0.1667, 0.1667, 0.3627], ["C", 0.3333, 0.5, 0.3627], ["C", 0.5, 0.8333, 0.3627], ["C", 0.5, 0.3333, 0.3627], ["C", 0.6667, 0.6667, 0.3627], ["C", 0.8333, 0.0, 0.3627], ["C", 0.6667, 0.1667, 0.3627], ["C", 0.8333, 0.5, 0.3627], ["C", 0.0, 0.8333, 0.3627], ["C", 0.0, 0.3333, 0.3627], ["H", 0.1667, 0.6667, 0.3394], ["H", 0.3333, 0.0, 0.3394], ["H", 0.1667, 0.1667, 0.3394], ["H", 0.3333, 0.5, 0.3394], ["H", 0.5, 0.8333, 0.3394], ["H", 0.5, 0.3333, 0.3394], ["H", 0.6667, 0.6667, 0.3394], ["H", 0.8333, 0.0, 0.3394], ["H", 0.6667, 0.1667, 0.3394], ["H", 0.8333, 0.5, 0.3394], ["H", 0.0, 0.8333, 0.3394], ["H", 0.0, 0.3333, 0.3394], ["Si", 0.004, 0.5071, 0.0009], ["Si", 0.1687, 0.8387, 0.0023], ["Si", 0.0012, 0.006, 0.9983], ["Si", 0.1675, 0.3414, 0.0013], ["Si", 0.3354, 0.6762, 0.9995], ["Si", 0.3309, 0.1733, 0.0005], ["Si", 0.5008, 0.5015, 0.9996], ["Si", 0.665, 0.8341, 0.0018], ["Si", 0.5003, 0.003, 0.9981], ["Si", 0.6702, 0.3363, 0.9975], ["Si", 0.8306, 0.6717, 0.9966], ["Si", 0.8269, 0.1628, 0.0014], ["C", 0.1689, 0.6716, 0.0152], ["C", 0.3366, 0.0075, 0.0135], ["C", 0.165, 0.1713, 0.0137], ["C", 0.3364, 0.5076, 0.0133], ["C", 0.4998, 0.8386, 0.0141], ["C", 0.5029, 0.336, 0.0133], ["C", 0.666, 0.6674, 0.0132], ["C", 0.8349, 0.0002, 0.0143], ["C", 0.6639, 0.1695, 0.0133], ["C", 0.8345, 0.5053, 0.0115], ["C", 0.998, 0.8366, 0.0122], ["C", 0.9967, 0.3344, 0.0136], ["Si", 0.1673, 0.6674, 0.0553], ["Si", 0.3352, 0.0019, 0.0546], ["Si", 0.166, 0.1671, 0.0547], ["Si", 0.3344, 0.5019, 0.0546], ["Si", 0.4994, 0.8342, 0.0548], ["Si", 0.501, 0.3334, 0.0543], ["Si", 0.6668, 0.6664, 0.0544], ["Si", 0.8342, 1.0, 0.0549], ["Si", 0.6652, 0.1671, 0.0544], ["Si", 0.8331, 0.5011, 0.0537], ["Si", 0.9987, 0.8335, 0.054], ["Si", 0.9991, 0.3332, 0.0548], ["C", 0.1667, 0.5, 0.0682], ["C", 0.3333, 0.8333, 0.0682], ["C", 0.1667, 1.0, 0.0682], ["C", 0.3333, 0.3333, 0.0682], ["C", 0.5, 0.6667, 0.0682], ["C", 0.5, 0.1667, 0.0682], ["C", 0.6667, 0.5, 0.0682], ["C", 0.8333, 0.8333, 0.0682], ["C", 0.6667, 1.0, 0.0682], ["C", 0.8333, 0.3333, 0.0682], ["C", 0.0, 0.6667, 0.0682], ["C", 0.0, 0.1667, 0.0682], ["Si", 0.1667, 0.5, 0.1093], ["Si", 0.3333, 0.8333, 0.1093], ["Si", 0.1667, 1.0, 0.1093], ["Si", 0.3333, 0.3333, 0.1093], ["Si", 0.5, 0.6667, 0.1093], ["Si", 0.5, 0.1667, 0.1093], ["Si", 0.6667, 0.5, 0.1093], ["Si", 0.8333, 0.8333, 0.1093], ["Si", 0.6667, 1.0, 0.1093], ["Si", 0.8333, 0.3333, 0.1093], ["Si", 0.0, 0.6667, 0.1093], ["Si", 0.0, 0.1667, 0.1093], ["C", 0.1667, 0.6667, 0.123], ["C", 0.3333, 0.0, 0.123], ["C", 0.1667, 0.1667, 0.123], ["C", 0.3333, 0.5, 0.123], ["C", 0.5, 0.8333, 0.123], ["C", 0.5, 0.3333, 0.123], ["C", 0.6667, 0.6667, 0.123], ["C", 0.8333, 0.0, 0.123], ["C", 0.6667, 0.1667, 0.123], ["C", 0.8333, 0.5, 0.123], ["C", 0.0, 0.8333, 0.123], ["C", 0.0, 0.3333, 0.123], ["Si", 0.1667, 0.6667, 0.164], ["Si", 0.3333, 0.0, 0.164], ["Si", 0.1667, 0.1667, 0.164], ["Si", 0.3333, 0.5, 0.164], ["Si", 0.5, 0.8333, 0.164], ["Si", 0.5, 0.3333, 0.164], ["Si", 0.6667, 0.6667, 0.164], ["Si", 0.8333, 0.0, 0.164], ["Si", 0.6667, 0.1667, 0.164], ["Si", 0.8333, 0.5, 0.164], ["Si", 0.0, 0.8333, 0.164], ["Si", 0.0, 0.3333, 0.164], ["C", 1.0, 0.5, 0.1776], ["C", 0.1667, 0.8333, 0.1776], ["C", 0.0, 0.0, 0.1776], ["C", 0.1667, 0.3333, 0.1776], ["C", 0.3333, 0.6667, 0.1776], ["C", 0.3333, 0.1667, 0.1776], ["C", 0.5, 0.5, 0.1776], ["C", 0.6667, 0.8333, 0.1776], ["C", 0.5, 1.0, 0.1776], ["C", 0.6667, 0.3333, 0.1776], ["C", 0.8333, 0.6667, 0.1776], ["C", 0.8333, 0.1667, 0.1776], ["Si", 1.0, 0.5, 0.2187], ["Si", 0.1667, 0.8333, 0.2187], ["Si", 0.0, 0.0, 0.2187], ["Si", 0.1667, 0.3333, 0.2187], ["Si", 0.3333, 0.6667, 0.2187], ["Si", 0.3333, 0.1667, 0.2187], ["Si", 0.5, 0.5, 0.2187], ["Si", 0.6667, 0.8333, 0.2187], ["Si", 0.5, 1.0, 0.2187], ["Si", 0.6667, 0.3333, 0.2187], ["Si", 0.8333, 0.6667, 0.2187], ["Si", 0.8333, 0.1667, 0.2187], ["C", 0.1667, 0.6667, 0.2324], ["C", 0.3333, 0.0, 0.2324], ["C", 0.1667, 0.1667, 0.2324], ["C", 0.3333, 0.5, 0.2324], ["C", 0.5, 0.8333, 0.2324], ["C", 0.5, 0.3333, 0.2324], ["C", 0.6667, 0.6667, 0.2324], ["C", 0.8333, 0.0, 0.2324], ["C", 0.6667, 0.1667, 0.2324], ["C", 0.8333, 0.5, 0.2324], ["C", 0.0, 0.8333, 0.2324], ["C", 0.0, 0.3333, 0.2324], ["H", 0.1667, 0.6667, 0.2556], ["H", 0.3333, 0.0, 0.2556], ["H", 0.1667, 0.1667, 0.2556], ["H", 0.3333, 0.5, 0.2556], ["H", 0.5, 0.8333, 0.2556], ["H", 0.5, 0.3333, 0.2556], ["H", 0.6667, 0.6667, 0.2556], ["H", 0.8333, 0.0, 0.2556], ["H", 0.6667, 0.1667, 0.2556], ["H", 0.8333, 0.5, 0.2556], ["H", 0.0, 0.8333, 0.2556], ["H", 0.0, 0.3333, 0.2556], ["Si", 0.6696, 0.8977, 0.808], ["Si", 0.4084, 0.9155, 0.805], ["O", 0.3005, 0.2362, 0.8099], ["N", 0.8765, 0.3006, 0.7104], ["O", 0.5073, 0.4942, 0.631], ["N", 0.3279, 0.1981, 0.963], ["O", 0.5024, 0.4815, 0.9641], ["N", 0.249, 0.0098, 0.6848], ["O", 0.1754, 0.3723, 0.966], ["O", 0.0586, 0.5133, 0.7663], ["N", 0.6563, 0.335, 0.9595], ["Si", 0.9129, 0.9879, 0.9278], ["O", 0.5624, 0.5325, 0.7634], ["Si", 0.4596, 0.6024, 0.7724], ["N", 0.0143, 0.2081, 0.682], ["N", 0.3156, 0.6804, 0.9607], ["Si", 0.9716, 0.3379, 0.8412], ["O", 0.8607, 0.1764, 0.6302], ["O", 0.5591, 0.7418, 0.7918], ["O", 0.1657, 0.4752, 0.9177], ["O", 0.8033, 0.2821, 0.7814], ["N", 0.2227, 0.0942, 0.9083], ["Si", 0.8564, 0.1309, 0.7023], ["O", 0.6378, 0.5961, 0.6827], ["O", 0.8979, 0.3258, 0.9303], ["Si", 0.4921, 0.8143, 0.8575], ["O", 0.1136, 0.8445, 0.8709], ["Dy", 0.7135, 0.0973, 0.88], ["Si", 0.3482, 0.8022, 0.7437], ["N", 0.9481, 0.8502, 0.9148], ["Si", 0.7795, 0.5926, 0.6954], ["Si", 0.3334, 0.1521, 0.6651], ["Si", 0.684, 0.1877, 0.8064], ["O", 0.8282, 0.6325, 0.63], ["O", 0.2174, 0.7779, 0.7218], ["Si", 0.1964, 0.3044, 0.8017], ["O", 0.0376, 0.9799, 0.7605], ["O", 0.8765, 0.065, 0.7329], ["Si", 0.9475, 0.0715, 0.7644], ["Si", 0.172, 0.5143, 0.9517], ["N", 0.8019, 0.4657, 0.6766], ["N", 0.4965, 0.9731, 0.9589], ["O", 0.8079, 0.516, 0.7833], ["O", 0.8347, 0.536, 0.9182], ["O", 0.4361, 0.6552, 0.8727], ["O", 0.4384, 0.3142, 0.6765], ["Si", 0.9153, 0.8464, 0.7832], ["O", 0.1542, 0.4011, 0.7275], ["O", 0.0088, 0.0449, 0.6317], ["N", 0.3073, 0.6605, 0.6333], ["O", 0.0497, 0.1823, 0.92], ["Si", 0.92, 0.4548, 0.7894], ["N", 0.1598, 0.3437, 0.6323], ["Dy", 0.1118, 0.7384, 0.8343], ["O", 0.1641, 0.8387, 0.6297], ["Si", 0.0094, 0.189, 0.6451], ["Si", 0.5554, 0.0199, 0.7015], ["O", 0.543, 0.0206, 0.6294], ["N", 0.5892, 0.0075, 0.7981], ["O", 0.4014, 0.1982, 0.8604], ["Si", 0.8029, 0.67, 0.9248], ["O", 0.9249, 0.747, 0.6957], ["O", 0.4982, 0.9444, 0.7324], ["O", 0.0951, 0.3018, 0.8275], ["Si", 0.8233, 0.4826, 0.641], ["O", 0.6726, 0.2503, 0.9015], ["O", 0.0732, 0.2243, 0.7755], ["N", 0.8331, 0.9511, 0.7897], ["O", 0.1929, 0.8521, 0.9676], ["N", 0.988, 0.4886, 0.8236], ["N", 0.3647, 0.6533, 0.7473], ["N", 0.7342, 0.4808, 0.7261], ["O", 0.0327, 0.5194, 0.9659], ["O", 0.4876, 0.3177, 0.9164], ["O", 0.7933, 0.2083, 0.8333], ["O", 0.6517, 0.8507, 0.6332], ["Si", 0.3171, 0.8413, 0.9484], ["O", 0.6823, 0.3421, 0.6273], ["Si", 0.0543, 0.3735, 0.6996], ["O", 0.6588, 0.839, 0.9666], ["O", 0.3116, 0.8459, 0.7756], ["Si", 0.5986, 0.943, 0.6528], ["Si", 0.7654, 0.362, 0.9265], ["O", 0.3619, 0.7863, 0.8296], ["Si", 0.1313, 0.9023, 0.9035], ["N", 0.7574, 0.9856, 0.9192], ["Dy", 0.0992, 0.8981, 0.7209], ["Si", 0.3654, 0.2445, 0.8916], ["Si", 0.6664, 0.9804, 0.9501], ["Si", 0.492, 0.4808, 0.666], ["O", 0.5663, 0.2431, 0.8132], ["N", 0.0178, 0.0299, 0.9607], ["N", 0.6597, 0.8843, 0.8435], ["Si", 0.1753, 0.1413, 0.9418], ["O", 0.3299, 0.0041, 0.8178], ["O", 0.453, 0.899, 0.6758], ["O", 0.2419, 0.8456, 0.9176], ["N", 0.646, 0.6314, 0.9078], ["O", 0.974, 0.4964, 0.6285], ["O", 0.4856, 0.9306, 0.8779], ["Si", 0.2003, 0.5, 0.7569], ["Dy", 0.2131, 0.7697, 0.6673], ["Si", 0.725, 0.554, 0.7584], ["O", 0.5944, 0.1892, 0.703], ["O", 0.8304, 0.7309, 0.7568], ["Si", 0.4961, 0.5667, 0.8908], ["O", 0.9894, 0.8005, 0.8068], ["N", 0.7022, 0.0222, 0.6842], ["Si", 0.3993, 0.1769, 0.8259], ["N", 0.2928, 0.4642, 0.7837], ["O", 0.3327, 0.1607, 0.6305], ["O", 0.8162, 0.6796, 0.9614], ["O", 0.3614, 0.5081, 0.6745], ["O", 0.7875, 0.1264, 0.9673], ["Si", 0.018, 0.3219, 0.9092], ["Si", 0.2436, 0.5058, 0.6515], ["Si", 0.4982, 0.3346, 0.9509], ["O", 0.3674, 0.3994, 0.884], ["O", 0.1272, 0.5088, 0.6766], ["N", 0.9639, 0.2996, 0.8757], ["Si", 0.7473, 0.3486, 0.7059]]}, "structure_after_r2scan": {"lattice_angstrom": [[9.228, 5.328, 0.0], [-9.228, 5.328, 0.0], [0.0, 0.0, 46.053]], "sites_fractional": [["Si", 0.9989, 0.5005, 0.593], ["Si", 0.167, 0.8333, 0.5955], ["Si", 0.0009, 0.004, 0.596], ["Si", 0.1702, 0.3371, 0.5945], ["Si", 0.3281, 0.6653, 0.5969], ["Si", 0.3335, 0.1641, 0.5949], ["Si", 0.5019, 0.4985, 0.5958], ["Si", 0.6631, 0.8343, 0.5965], ["Si", 0.5068, 0.0021, 0.5946], ["Si", 0.6671, 0.3317, 0.5921], ["Si", 0.8338, 0.6634, 0.5952], ["Si", 0.8381, 0.1692, 0.5945], ["C", 0.1657, 0.6671, 0.581], ["C", 0.3369, 0.0001, 0.582], ["C", 0.1683, 0.1676, 0.5817], ["C", 0.3369, 0.5023, 0.5822], ["C", 0.4976, 0.8313, 0.5821], ["C", 0.4989, 0.3319, 0.5814], ["C", 0.6675, 0.6683, 0.5834], ["C", 0.8318, 0.9986, 0.5821], ["C", 0.6707, 0.1671, 0.5806], ["C", 0.8328, 0.5001, 0.5793], ["C", 0.9991, 0.8352, 0.583], ["C", 0.0025, 0.3349, 0.5807], ["Si", 0.1667, 0.6668, 0.5404], ["Si", 0.3341, 0.9997, 0.5407], ["Si", 0.167, 0.1667, 0.5405], ["Si", 0.334, 0.5005, 0.5408], ["Si", 0.499, 0.8324, 0.5408], ["Si", 0.4992, 0.333, 0.5403], ["Si", 0.6668, 0.6674, 0.5411], ["Si", 0.8327, 0.9992, 0.5407], ["Si", 0.6677, 0.1665, 0.5399], ["Si", 0.8335, 0.5004, 0.5394], ["Si", 0.9994, 0.8337, 0.541], ["Si", 0.0003, 0.3336, 0.54], ["C", 0.1667, 0.5, 0.5268], ["C", 0.3333, 0.8333, 0.5268], ["C", 0.1667, 1.0, 0.5268], ["C", 0.3333, 0.3333, 0.5268], ["C", 0.5, 0.6667, 0.5268], ["C", 0.5, 0.1667, 0.5268], ["C", 0.6667, 0.5, 0.5268], ["C", 0.8333, 0.8333, 0.5268], ["C", 0.6667, 1.0, 0.5268], ["C", 0.8333, 0.3333, 0.5268], ["C", 0.0, 0.6667, 0.5268], ["C", 0.0, 0.1667, 0.5268], ["Si", 0.1667, 0.5, 0.4857], ["Si", 0.3333, 0.8333, 0.4857], ["Si", 0.1667, 1.0, 0.4857], ["Si", 0.3333, 0.3333, 0.4857], ["Si", 0.5, 0.6667, 0.4857], ["Si", 0.5, 0.1667, 0.4857], ["Si", 0.6667, 0.5, 0.4857], ["Si", 0.8333, 0.8333, 0.4857], ["Si", 0.6667, 1.0, 0.4857], ["Si", 0.8333, 0.3333, 0.4857], ["Si", 0.0, 0.6667, 0.4857], ["Si", 0.0, 0.1667, 0.4857], ["C", 0.1667, 0.6667, 0.472], ["C", 0.3333, 0.0, 0.472], ["C", 0.1667, 0.1667, 0.472], ["C", 0.3333, 0.5, 0.472], ["C", 0.5, 0.8333, 0.472], ["C", 0.5, 0.3333, 0.472], ["C", 0.6667, 0.6667, 0.472], ["C", 0.8333, 0.0, 0.472], ["C", 0.6667, 0.1667, 0.472], ["C", 0.8333, 0.5, 0.472], ["C", 0.0, 0.8333, 0.472], ["C", 0.0, 0.3333, 0.472], ["Si", 0.1667, 0.6667, 0.431], ["Si", 0.3333, 0.0, 0.431], ["Si", 0.1667, 0.1667, 0.431], ["Si", 0.3333, 0.5, 0.431], ["Si", 0.5, 0.8333, 0.431], ["Si", 0.5, 0.3333, 0.431], ["Si", 0.6667, 0.6667, 0.431], ["Si", 0.8333, 0.0, 0.431], ["Si", 0.6667, 0.1667, 0.431], ["Si", 0.8333, 0.5, 0.431], ["Si", 0.0, 0.8333, 0.431], ["Si", 0.0, 0.3333, 0.431], ["C", 1.0, 0.5, 0.4175], ["C", 0.1667, 0.8333, 0.4175], ["C", 0.0, 0.0, 0.4175], ["C", 0.1667, 0.3333, 0.4175], ["C", 0.3333, 0.6667, 0.4175], ["C", 0.3333, 0.1667, 0.4175], ["C", 0.5, 0.5, 0.4175], ["C", 0.6667, 0.8333, 0.4175], ["C", 0.5, 1.0, 0.4175], ["C", 0.6667, 0.3333, 0.4175], ["C", 0.8333, 0.6667, 0.4175], ["C", 0.8333, 0.1667, 0.4175], ["Si", 1.0, 0.5, 0.3764], ["Si", 0.1667, 0.8333, 0.3764], ["Si", 0.0, 0.0, 0.3764], ["Si", 0.1667, 0.3333, 0.3764], ["Si", 0.3333, 0.6667, 0.3764], ["Si", 0.3333, 0.1667, 0.3764], ["Si", 0.5, 0.5, 0.3764], ["Si", 0.6667, 0.8333, 0.3764], ["Si", 0.5, 1.0, 0.3764], ["Si", 0.6667, 0.3333, 0.3764], ["Si", 0.8333, 0.6667, 0.3764], ["Si", 0.8333, 0.1667, 0.3764], ["C", 0.1667, 0.6667, 0.3627], ["C", 0.3333, 0.0, 0.3627], ["C", 0.1667, 0.1667, 0.3627], ["C", 0.3333, 0.5, 0.3627], ["C", 0.5, 0.8333, 0.3627], ["C", 0.5, 0.3333, 0.3627], ["C", 0.6667, 0.6667, 0.3627], ["C", 0.8333, 0.0, 0.3627], ["C", 0.6667, 0.1667, 0.3627], ["C", 0.8333, 0.5, 0.3627], ["C", 0.0, 0.8333, 0.3627], ["C", 0.0, 0.3333, 0.3627], ["H", 0.1667, 0.6667, 0.3394], ["H", 0.3333, 0.0, 0.3394], ["H", 0.1667, 0.1667, 0.3394], ["H", 0.3333, 0.5, 0.3394], ["H", 0.5, 0.8333, 0.3394], ["H", 0.5, 0.3333, 0.3394], ["H", 0.6667, 0.6667, 0.3394], ["H", 0.8333, 0.0, 0.3394], ["H", 0.6667, 0.1667, 0.3394], ["H", 0.8333, 0.5, 0.3394], ["H", 0.0, 0.8333, 0.3394], ["H", 0.0, 0.3333, 0.3394], ["Si", 0.0023, 0.5031, 0.0009], ["Si", 0.1676, 0.835, 0.0022], ["Si", 0.9997, 0.0015, 0.9986], ["Si", 0.1655, 0.3374, 0.0014], ["Si", 0.3333, 0.6711, 0.9996], ["Si", 0.329, 0.1692, 0.0007], ["Si", 0.4995, 0.4972, 0.9996], ["Si", 0.664, 0.8302, 0.002], ["Si", 0.499, 0.9984, 0.9982], ["Si", 0.6688, 0.332, 0.9978], ["Si", 0.8294, 0.6672, 0.9968], ["Si", 0.8256, 0.1591, 0.0015], ["C", 0.1672, 0.668, 0.0151], ["C", 0.3353, 0.0041, 0.0135], ["C", 0.1634, 0.1682, 0.0137], ["C", 0.3352, 0.5035, 0.0133], ["C", 0.4984, 0.8343, 0.0141], ["C", 0.5013, 0.3322, 0.0134], ["C", 0.6649, 0.6639, 0.0132], ["C", 0.8337, 0.997, 0.0144], ["C", 0.6628, 0.166, 0.0135], ["C", 0.8332, 0.5017, 0.0116], ["C", 0.9972, 0.8326, 0.0122], ["C", 0.9949, 0.3307, 0.0137], ["Si", 0.167, 0.6668, 0.0552], ["Si", 0.3351, 0.0015, 0.0545], ["Si", 0.1656, 0.1666, 0.0547], ["Si", 0.3344, 0.5014, 0.0545], ["Si", 0.499, 0.8333, 0.0547], ["Si", 0.5007, 0.3328, 0.0544], ["Si", 0.6665, 0.6657, 0.0543], ["Si", 0.8342, 0.9994, 0.0549], ["Si", 0.6649, 0.1663, 0.0544], ["Si", 0.833, 0.5005, 0.0537], ["Si", 0.9985, 0.8327, 0.0539], ["Si", 0.9986, 0.3324, 0.0547], ["C", 0.1667, 0.5, 0.0682], ["C", 0.3333, 0.8333, 0.0682], ["C", 0.1667, 1.0, 0.0682], ["C", 0.3333, 0.3333, 0.0682], ["C", 0.5, 0.6667, 0.0682], ["C", 0.5, 0.1667, 0.0682], ["C", 0.6667, 0.5, 0.0682], ["C", 0.8333, 0.8333, 0.0682], ["C", 0.6667, 1.0, 0.0682], ["C", 0.8333, 0.3333, 0.0682], ["C", 0.0, 0.6667, 0.0682], ["C", 0.0, 0.1667, 0.0682], ["Si", 0.1667, 0.5, 0.1093], ["Si", 0.3333, 0.8333, 0.1093], ["Si", 0.1667, 1.0, 0.1093], ["Si", 0.3333, 0.3333, 0.1093], ["Si", 0.5, 0.6667, 0.1093], ["Si", 0.5, 0.1667, 0.1093], ["Si", 0.6667, 0.5, 0.1093], ["Si", 0.8333, 0.8333, 0.1093], ["Si", 0.6667, 1.0, 0.1093], ["Si", 0.8333, 0.3333, 0.1093], ["Si", 0.0, 0.6667, 0.1093], ["Si", 0.0, 0.1667, 0.1093], ["C", 0.1667, 0.6667, 0.123], ["C", 0.3333, 0.0, 0.123], ["C", 0.1667, 0.1667, 0.123], ["C", 0.3333, 0.5, 0.123], ["C", 0.5, 0.8333, 0.123], ["C", 0.5, 0.3333, 0.123], ["C", 0.6667, 0.6667, 0.123], ["C", 0.8333, 0.0, 0.123], ["C", 0.6667, 0.1667, 0.123], ["C", 0.8333, 0.5, 0.123], ["C", 0.0, 0.8333, 0.123], ["C", 0.0, 0.3333, 0.123], ["Si", 0.1667, 0.6667, 0.164], ["Si", 0.3333, 0.0, 0.164], ["Si", 0.1667, 0.1667, 0.164], ["Si", 0.3333, 0.5, 0.164], ["Si", 0.5, 0.8333, 0.164], ["Si", 0.5, 0.3333, 0.164], ["Si", 0.6667, 0.6667, 0.164], ["Si", 0.8333, 0.0, 0.164], ["Si", 0.6667, 0.1667, 0.164], ["Si", 0.8333, 0.5, 0.164], ["Si", 0.0, 0.8333, 0.164], ["Si", 0.0, 0.3333, 0.164], ["C", 1.0, 0.5, 0.1776], ["C", 0.1667, 0.8333, 0.1776], ["C", 0.0, 0.0, 0.1776], ["C", 0.1667, 0.3333, 0.1776], ["C", 0.3333, 0.6667, 0.1776], ["C", 0.3333, 0.1667, 0.1776], ["C", 0.5, 0.5, 0.1776], ["C", 0.6667, 0.8333, 0.1776], ["C", 0.5, 1.0, 0.1776], ["C", 0.6667, 0.3333, 0.1776], ["C", 0.8333, 0.6667, 0.1776], ["C", 0.8333, 0.1667, 0.1776], ["Si", 1.0, 0.5, 0.2187], ["Si", 0.1667, 0.8333, 0.2187], ["Si", 0.0, 0.0, 0.2187], ["Si", 0.1667, 0.3333, 0.2187], ["Si", 0.3333, 0.6667, 0.2187], ["Si", 0.3333, 0.1667, 0.2187], ["Si", 0.5, 0.5, 0.2187], ["Si", 0.6667, 0.8333, 0.2187], ["Si", 0.5, 1.0, 0.2187], ["Si", 0.6667, 0.3333, 0.2187], ["Si", 0.8333, 0.6667, 0.2187], ["Si", 0.8333, 0.1667, 0.2187], ["C", 0.1667, 0.6667, 0.2324], ["C", 0.3333, 0.0, 0.2324], ["C", 0.1667, 0.1667, 0.2324], ["C", 0.3333, 0.5, 0.2324], ["C", 0.5, 0.8333, 0.2324], ["C", 0.5, 0.3333, 0.2324], ["C", 0.6667, 0.6667, 0.2324], ["C", 0.8333, 0.0, 0.2324], ["C", 0.6667, 0.1667, 0.2324], ["C", 0.8333, 0.5, 0.2324], ["C", 0.0, 0.8333, 0.2324], ["C", 0.0, 0.3333, 0.2324], ["H", 0.1667, 0.6667, 0.2556], ["H", 0.3333, 0.0, 0.2556], ["H", 0.1667, 0.1667, 0.2556], ["H", 0.3333, 0.5, 0.2556], ["H", 0.5, 0.8333, 0.2556], ["H", 0.5, 0.3333, 0.2556], ["H", 0.6667, 0.6667, 0.2556], ["H", 0.8333, 0.0, 0.2556], ["H", 0.6667, 0.1667, 0.2556], ["H", 0.8333, 0.5, 0.2556], ["H", 0.0, 0.8333, 0.2556], ["H", 0.0, 0.3333, 0.2556], ["Si", 0.6693, 0.8795, 0.8078], ["Si", 0.408, 0.8975, 0.8045], ["O", 0.2992, 0.217, 0.8102], ["N", 0.8779, 0.289, 0.7105], ["O", 0.5087, 0.4909, 0.6313], ["N", 0.3253, 0.193, 0.9631], ["O", 0.5014, 0.4745, 0.9642], ["N", 0.2557, 0.0015, 0.6853], ["O", 0.1724, 0.3676, 0.9661], ["O", 0.0583, 0.4948, 0.766], ["N", 0.6535, 0.3267, 0.9597], ["Si", 0.9107, 0.9765, 0.9282], ["O", 0.5606, 0.512, 0.764], ["Si", 0.4591, 0.5842, 0.7725], ["N", 0.0146, 0.1963, 0.6819], ["N", 0.312, 0.6735, 0.9608], ["Si", 0.9713, 0.3208, 0.8411], ["O", 0.8618, 0.1723, 0.6305], ["O", 0.5601, 0.7222, 0.792], ["O", 0.1621, 0.4676, 0.9174], ["O", 0.8043, 0.2639, 0.7815], ["N", 0.2212, 0.0818, 0.9085], ["Si", 0.8569, 0.1189, 0.7023], ["O", 0.6402, 0.5867, 0.6834], ["O", 0.8964, 0.3164, 0.9301], ["Si", 0.4917, 0.7989, 0.857], ["O", 0.1116, 0.8331, 0.8707], ["Dy", 0.7121, 0.0837, 0.8803], ["Si", 0.3496, 0.7852, 0.7433], ["N", 0.946, 0.839, 0.9151], ["Si", 0.782, 0.5818, 0.6959], ["Si", 0.3356, 0.1438, 0.6651], ["Si", 0.6839, 0.1693, 0.8063], ["O", 0.828, 0.6279, 0.6305], ["O", 0.22, 0.7621, 0.7211], ["Si", 0.1954, 0.2857, 0.8017], ["O", 0.037, 0.9624, 0.7602], ["O", 0.8758, 0.051, 0.7328], ["Si", 0.9465, 0.0544, 0.7642], ["Si", 0.1686, 0.5079, 0.9514], ["N", 0.8034, 0.4556, 0.6767], ["N", 0.495, 0.966, 0.9589], ["O", 0.807, 0.4969, 0.7835], ["O", 0.8301, 0.5233, 0.9181], ["O", 0.4336, 0.6398, 0.8724], ["O", 0.4421, 0.3066, 0.6764], ["Si", 0.9152, 0.8297, 0.7831], ["O", 0.1554, 0.384, 0.7274], ["O", 0.0075, 0.0377, 0.6316], ["N", 0.3073, 0.653, 0.6337], ["O", 0.0511, 0.1744, 0.9203], ["Si", 0.9206, 0.4369, 0.7894], ["N", 0.1605, 0.3371, 0.6325], ["Dy", 0.1116, 0.7232, 0.8346], ["O", 0.1661, 0.8344, 0.6301], ["Si", 0.0099, 0.182, 0.645], ["Si", 0.5544, 0.0072, 0.7017], ["O", 0.5424, 0.0153, 0.6299], ["N", 0.5891, 0.9895, 0.7979], ["O", 0.4013, 0.1808, 0.8605], ["Si", 0.8002, 0.6588, 0.925], ["O", 0.9299, 0.7345, 0.6965], ["O", 0.4994, 0.9286, 0.7323], ["O", 0.0936, 0.282, 0.8276], ["Si", 0.8234, 0.4777, 0.6411], ["O", 0.6678, 0.2333, 0.9023], ["O", 0.0737, 0.2065, 0.7753], ["N", 0.834, 0.9348, 0.7898], ["O", 0.1943, 0.8487, 0.9675], ["N", 0.9885, 0.4715, 0.8235], ["N", 0.3646, 0.636, 0.7477], ["N", 0.7354, 0.4676, 0.7262], ["O", 0.0294, 0.5122, 0.9658], ["O", 0.4851, 0.3054, 0.9165], ["O", 0.7922, 0.1907, 0.8334], ["O", 0.651, 0.8444, 0.6331], ["Si", 0.3159, 0.8338, 0.9483], ["O", 0.6822, 0.338, 0.6275], ["Si", 0.0556, 0.3611, 0.6997], ["O", 0.6597, 0.835, 0.9668], ["O", 0.3117, 0.8297, 0.7751], ["Si", 0.5982, 0.9363, 0.6527], ["Si", 0.7612, 0.3496, 0.9268], ["O", 0.3612, 0.7684, 0.8291], ["Si", 0.1284, 0.8905, 0.9034], ["N", 0.758, 0.9792, 0.9196], ["Dy", 0.1065, 0.8865, 0.7211], ["Si", 0.3646, 0.2296, 0.8914], ["Si", 0.6652, 0.9747, 0.9502], ["Si", 0.4945, 0.4734, 0.6662], ["O", 0.5654, 0.2238, 0.8134], ["N", 0.0164, 0.0214, 0.9608], ["N", 0.6588, 0.8661, 0.8433], ["Si", 0.1736, 0.1316, 0.9417], ["O", 0.3291, 0.9852, 0.8178], ["O", 0.4528, 0.8879, 0.6757], ["O", 0.2378, 0.8328, 0.9175], ["N", 0.642, 0.6209, 0.9086], ["O", 0.975, 0.4937, 0.6288], ["O", 0.4845, 0.9153, 0.8773], ["Si", 0.2004, 0.4817, 0.757], ["Dy", 0.2122, 0.7592, 0.6672], ["Si", 0.7239, 0.536, 0.7589], ["O", 0.5954, 0.1769, 0.7039], ["O", 0.8272, 0.7125, 0.7573], ["Si", 0.4954, 0.553, 0.8904], ["O", 0.9904, 0.7825, 0.8063], ["N", 0.7016, 0.0112, 0.6842], ["Si", 0.3987, 0.158, 0.8259], ["N", 0.2925, 0.446, 0.784], ["O", 0.3321, 0.1558, 0.6306], ["O", 0.8141, 0.6708, 0.9615], ["O", 0.3635, 0.5001, 0.6749], ["O", 0.7847, 0.1207, 0.9676], ["Si", 0.0169, 0.3115, 0.9092], ["Si", 0.2459, 0.4982, 0.6518], ["Si", 0.4961, 0.3275, 0.9509], ["O", 0.3681, 0.3849, 0.8832], ["O", 0.1286, 0.4979, 0.677], ["N", 0.9625, 0.2849, 0.8758], ["Si", 0.7487, 0.3366, 0.7058]]}, "definitions": "The barrier for holes is the channel's valence edge less the insulator's, and that for electrons is the insulator's conduction edge less the channel's. By our own rule, the glass's valence edge passes over one filled level for every 20 anions, which in oxides usually puts it 0.2 to 0.7 eV under the highest, and with nitrogen can put it further. Its conduction edge passes over up to as many empty levels that are spread over fewer than ten atoms.", "run_times": ["r²SCAN and HSE06 on the channel's crystal in our DFT code (8 atoms): 8 s on 16 vCPUs (Intel Xeon).", "melt, quench and vibrations of the glass with PET-MAD, 6 runs (116 atoms): 1,328 to 1,406 s each on 4 vCPUs (Intel Xeon).", "r²SCAN relaxation of the glass in our DFT code, 6 runs (116 atoms): 171 to 316 s each on 16 vCPUs (Intel Xeon).", "levels of the glass in our DFT code, once with HSE06 and twice with dielectric-dependent PBE0, 6 runs (116 atoms): 232 to 389 s each on 16 vCPUs (Intel Xeon).", "melt and quench of the insulator on the channel with PET-MAD, 10 runs (289 atoms): 1,387 to 4,582 s each on 16 vCPUs (AMD EPYC).", "r²SCAN relaxation of the stack in our DFT code, 10 runs (385 atoms): 155 to 353 s each on 16 vCPUs (Intel Xeon)."]}